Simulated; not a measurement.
{"film": "amorphous In–Ga–Zn oxide (In:Ga:Zn = 4:1:1)", "defect": "an oxygen vacancy", "method": "Plane-wave PAW DFT in VASP 6.6.1, with the potentials In_d, Ga_d_GW, Zn, O and H, at 450 eV, in a periodic amorphous cell of about 72 metal atoms, made self-consistent at the one k-point (¼, ¼, ¼). Each run begins with a rough one in PBEsol, which in a charged cell gives a BRMIX warning, as it starts from neutral atoms. Every run is a single point at a structure that r²SCAN relaxed in our DFT code, in a cell that a learned potential had quenched. A defect's structure is a minimum from a search about one site. It needn't be the lowest there, nor its charge the stable one. The cell has one defect for about 100 O, and a uniform background cancels any charge. Its O are matched to the perfect film's by the least movement, which also names any vacant site, and a distance from the defect is from the nearest of that site and its H. r²SCAN and LAK are meta-GGAs, and HSE06 is a screened hybrid. A quadrupole coupling, as NMR sees it, is C_Q = eQV_zz/h, where V_zz is the largest principal value in size of the electric field gradient at the nucleus, with the atoms at rest and no spin. η is that tensor's asymmetry, from 0 to 1, and near 1 the sign of C_Q means little. Q is 2.85783 for ²H, −25.58 for ¹⁷O, 772 for ¹¹⁵In, 107 for ⁷¹Ga and 122 for ⁶⁷Zn, in mb (Pyykkö, Mol. Phys. 116, 1328, 2018), the last good to 8%. The cores are frozen, so their polarisation is left out. The atoms described are any H, any hydroxyl's O, the nearest metal to any H on metal and, where electrons are trapped, the nearby metal or pair of metals whose spheres gain most s electrons in r²SCAN. Beside an H, those must also match the metals that hold the electrons in our DFT code. If that leaves no O or no metal, the most changed one is added, which is that within 4 Å whose 1s level the defect moves most, up or down. In, Ga and Zn count as bonded to O within 2.65, 2.35 and 2.5 Å, and to H within 2.45, 2.2 and 2.25, and H to O within 1.3.", "film's_making": "The film is modelled by 7 cubic, periodic and stoichiometric cells of 174 atoms, with no surface and no hydrogen of their own. A learned potential cooled each from a melt, at 10 K/ps from 1,900 to 700 K, at no pressure. 1 more of this film's cells was dropped for beginning to crystallise. r²SCAN relaxed the cells to zero pressure, though a cube keeps a shear stress of about 1 GPa, and aged them: it put a vacancy (neutral, and +2) or a proton at each O, or a hydride beside each metal atom, relaxed, undid that and relaxed again, and kept any form that was over 0.04 eV lower with no O–O or metal–metal bond. A wider search can still find lower ones. A sputtered or ALD film isn't made so, and its structure may differ.", "known_errors": "Against PySCF's r²SCAN with all electrons in 11 small molecules, the gradients at In, Ga and Zn were on average 10 to 12% too small with the usual potentials, and 2 to 4% with semicore ones, which free the next s and p shells. With either they were about 4% too small at O, and 3% too large at H. In four cells of amorphous InGaZnO₄, semicore potentials raised In's by 10%, Ga's by 9% and Zn's by 4%. No value here is corrected for that. In five defects' cells with the usual potentials, a cutoff of 600 eV or four k-points moved an element's in r²SCAN by under 1% on average. No larger cell was tried, and no second code has repeated a film.", "lab_check": "Against seven measured couplings of Zn, Ga and O in crystalline oxides and hydroxides, r²SCAN's median miss was 20%, which misses our bar of 15%, LAK's 20% and HSE06's 18%. r²SCAN's were 20 to 26% too small at three Ga, 43% at the one Zn, and up to 17% too large at three O. With semicore potentials, which we tried afterwards, its median miss was 18%. We found none at In or H, or in a film.", "series": "Quadrupole couplings: oxygen vacancies in amorphous In–Ga–Zn oxide (In:Ga:Zn = 4:1:1)", "cell": {"name": "cell 6, site 143", "atoms_with_no_defect": "In48 Ga12 Zn12 O102", "side_Å": 13.17, "film's_density_g/cm³": 6.37}, "charge": "0", "metals_about_the_vacant_site_in_the_perfect_film": "In3Zn2", "atoms_within_4_Å_of_the_defect_or_described_below,_by_their_numbers_in_this_cell,_xyz_in_Å": "the vacant site: 0.00 0.00 0.00; In 1: -1.34 0.51 -0.52; In 30: 0.91 -1.43 1.57; In 44: 0.51 2.04 1.13; Zn 65: 2.08 -0.11 -1.18; Zn 69: -0.64 -2.13 -1.15; O 147: 1.95 1.82 -0.47; O 78: 1.27 0.52 2.34; O 77: 0.90 -1.47 -2.15; O 143: -2.00 -0.91 -1.98; O 72: -0.20 -2.91 0.58; O 107: 2.64 -1.41 0.22; O 132: -0.82 2.86 -0.39; O 155: 0.12 1.25 -3.01; O 161: -0.82 -1.27 3.09; O 94: -3.18 1.34 0.05; O 90: -1.12 2.14 2.58; In 11: 0.79 2.94 -1.93; In 33: -0.53 -0.70 -3.65; In 26: -0.35 0.61 3.91; Ga 59: -2.89 2.03 1.86", "about_this_form": ["In r²SCAN this form's highest filled level lies 0.3 to 0.7 eV under the conduction edge. "], "nuclei": [{"nucleus": "¹⁷O of atom 78", "is": "the most changed O within 4 Å", "neighbours_(and_how_many_O_each_metal_has)": "In at 2.09 Å (5 O), In at 2.10 Å (5 O), In at 2.13 Å (5 O), In at 2.26 Å (5 O)", "from_the_defect_Å": 2.72, "in_the_perfect_film": "In at 2.06 Å (5 O), In at 2.10 Å (6 O), In at 2.15 Å (6 O), In at 2.23 Å (5 O)", "moved_from_there_Å": 0.1, "in_the_perfect_film_in_r²SCAN": {"C_Q_MHz": 2.24, "η": 0.84}, "C_Q_MHz": {"r²SCAN": 2.84, "LAK": 2.67, "HSE06": 2.95}, "η": {"r²SCAN": 0.2, "LAK": 0.17, "HSE06": 0.2}}, {"nucleus": "¹¹⁵In of atom 1", "is": "a metal with a share of the trapped electrons", "neighbours": "O at 2.10, 2.14 and 2.41 Å; nearest metal Zn at 2.80 Å", "from_the_defect_Å": 1.52, "in_the_perfect_film": "O at 2.08, 2.13, 2.18, 2.19, 2.25 and 2.27 Å; nearest metal In at 2.99 Å", "moved_from_there_Å": 0.87, "s_electrons_gained_in_r²SCAN": 0.24, "in_the_perfect_film_in_r²SCAN": {"C_Q_MHz": -124, "η": 0.57}, "C_Q_MHz": {"r²SCAN": 421, "LAK": 421, "HSE06": 437}, "η": {"r²SCAN": 0.51, "LAK": 0.57, "HSE06": 0.53}}], "other_atoms_within_4_Å": {"columns": "the atom (and its neighbours), its distance from the defect in Å, C_Q in MHz in the perfect film in r²SCAN, the same here in r²SCAN, LAK and HSE06, and η here in r²SCAN", "rows": ["In 30 (5 O, was 6 O) 2.31 141 -156 -156 -163 0.91", "In 44 (5 O, was 6 O) 2.39 104 -108 -107 -114 0.78", "Zn 65 (4 O, was 5 O) 2.39 -12.0 18.9 19.2 19.0 0.57", "Zn 69 (4 O, was 5 O) 2.50 -15.5 16.1 16.4 16.5 0.39", "O 147 (In3Zn) 2.71 -0.93 -1.95 -1.91 -1.96 0.81", "O 77 (InZn3) 2.76 2.49 2.50 2.36 2.54 0.38", "O 143 (In3Zn) 2.96 -2.24 -1.98 -1.84 -2.12 0.77", "O 72 (In2Zn2) 2.97 -1.02 -1.55 -1.37 -1.79 0.39", "O 107 (In3Zn) 3.00 -1.54 -1.69 -1.51 -1.87 0.80", "O 132 (In5) 3.00 1.23 0.92 0.87 0.94 0.74", "O 155 (In4, was In5) 3.26 2.33 -2.37 -2.16 -2.52 0.38", "O 161 (In4) 3.44 2.22 2.39 2.22 2.56 0.83", "O 94 (In3Ga) 3.45 1.81 -1.48 -1.44 -1.47 0.79", "O 90 (In3Ga) 3.53 -3.16 -2.94 -2.88 -3.05 0.33", "In 11 (6 O) 3.61 74 119 120 123 0.62", "In 33 (6 O) 3.75 -141 138 136 144 0.82", "In 26 (5 O) 3.97 -164 -159 -157 -167 0.79", "Ga 59 (4 O) 3.99 -19.3 -25.1 -25.2 -26.2 0.70"]}, "run_times": ["r²SCAN ground state, with core levels and field gradients, in VASP, 2 runs (173 to 174 atoms): 421 to 996 s each on 16 vCPUs (AMD EPYC).", "LAK ground state, with core levels and field gradients, in VASP (173 atoms): 887 s on 16 vCPUs (AMD EPYC).", "HSE06 ground state, with core levels and field gradients, in VASP (173 atoms): 2,867 s on 16 vCPUs (Intel Xeon)."]}